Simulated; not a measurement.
{"formula": "TiNi9Sb2", "space_group": "P4/mmm", "property": "relaxed structure and formation energy", "method": {"name": "r²SCAN", "program": "dft", "known_error": "On alloys and other crystals with few anions or none in our tests, it missed measured formation enthalpies by 0.05 eV per atom and volumes by 1.5% on average. Its competing phases and elements may have used any of our builds. Put on one zero, their energies agreed within 0.13 meV per atom in nine of ten, but about one magnetic run in fifty ended in another state."}, "notes": ["A learned potential took the relaxation's first steps, and DFT finished it. No distortion of lower symmetry was looked for, except any that an order of spins or orbitals brings, so the crystal may be unstable against one.", "The values with spin–orbit coupling rest on a further run, with no atom moved. All the others leave it out.", "The hull is built from a list of measured and predicted phases of these elements, in the same method. Most of those were relaxed by a learned potential and then loosely by DFT, which in a few left the potential's cell as it was.", "In our tests the cohesive energies of 22 transition metals missed by 0.4 eV per atom on average, and a compound carries its elements' errors in proportion.", "The states at the Fermi level are averaged over about 0.1 eV.", "A label such as Ni1 counts that element's sites, in the structure's order.", "The formation energy is relative to ω-Ti (lower in r²SCAN than its usual form), ferromagnetic fcc Ni and rhombohedral Sb.", "Our list of phases has no other structure of this formula, so none was compared."], "values": {"formation_energy_eV_per_atom": -0.21, "energy_above_hull_meV_per_atom": 31, "cohesive_energy_eV_per_atom": 4.51, "band_gap_eV": 0.0, "states_at_fermi_level_per_eV_per_atom": 0.7, "unenhanced_sommerfeld_coefficient_mJ_per_K2_per_mol_of_atoms": 1.66, "density_g_per_cm3": 9.31, "volume_Å3_per_atom": 12.18, "magnetic_order": "none", "formation_energy_with_spin_orbit_eV_per_atom": -0.207, "band_gap_with_spin_orbit_eV": 0.0, "states_at_fermi_level_with_spin_orbit_per_eV_per_atom": 0.69, "dimensions_of_bonding": 3, "is_polar": false, "nearest_neighbours_Å": {"Ni–Ni": 2.52, "Ti–Ni": 2.52, "Ni–Sb": 2.59}, "neighbours": {"Ti": "12 Ni (8 at 2.52 and 4 at 2.59 Å) [cuboctahedron]", "Ni1": "8 Ni at 2.52 Å and 4 Ti at 2.59 Å [cuboctahedron]", "Ni2": "8 Ni (4 at 2.59 and 4 at 2.60 Å) and 4 Sb at 2.61 Å [cuboctahedron]", "Ni3": "4 Sb at 2.59 Å and 8 Ni (4 at 2.60 and 4 at 2.63 Å) [cuboctahedron]", "Ni4": "2 Ti at 2.52 Å, 8 Ni (2 at 2.52, 4 at 2.59 and 2 at 2.63 Å) and 2 Sb at 2.61 Å [cuboctahedron]", "Sb": "12 Ni (4 at 2.59 and 8 at 2.61 Å) [cuboctahedron]"}, "shortest_distances_of_other_pairs_Å": {"Ti–Sb": 3.59, "Ti–Ti": 3.66, "Sb–Sb": 3.66}, "lowest_mixture_of_other_formulas": [{"formula": "NiSb", "space_group": "P6_3/mmc", "share_of_atoms": 0.333, "formation_energy_eV_per_atom": -0.255, "structure_is_from": "the Materials Project"}, {"formula": "TiNi3", "space_group": "P6_3/mmc", "share_of_atoms": 0.333, "formation_energy_eV_per_atom": -0.465, "structure_is_from": "the Materials Project"}, {"formula": "Ni", "share_of_atoms": 0.333}], "energy_above_that_mixture_meV_per_atom": 31}, "structure": {"cell": {"a": 3.663, "c": 10.895}, "sites": [["Ti", "1a", 0, 0, 0], ["Ni", "1c", 0.5, 0.5, 0], ["Ni", "2e", 0, 0.5, 0.5], ["Ni", "2h", 0.5, 0.5, 0.3309], ["Ni", "4i", 0, 0.5, 0.1583], ["Sb", "2g", 0, 0, 0.3294]], "relaxed_in": "r²SCAN", "before_relaxation": {"source": "a calculated one from the Alexandria database", "space_group": "P4/mmm", "cell": {"a": 3.701, "c": 11.027}, "sites": [["Ti", "1a", 0, 0, 0], ["Ni", "1c", 0.5, 0.5, 0], ["Ni", "2e", 0, 0.5, 0.5], ["Ni", "2h", 0.5, 0.5, 0.3311], ["Ni", "4i", 0, 0.5, 0.1581], ["Sb", "2g", 0, 0, 0.3293]]}}, "notes_on_the_results": {"notes": ["The relaxed crystal is itself among the listed phases, one from Alexandria.", "No lower state came from starting with parallel or opposed spins. The relaxation ended with a net 0.15 μB in its cell of 12 atoms, which counts as only a trace, so the final run had no spin."]}, "run_times": {"relaxation_and_ground_state": ["The learned potential PET-OMat, first guess at the structure, which DFT may not use (12 atoms): 7 s on 4 vCPUs (AMD EPYC).", "r²SCAN single point, 9 runs (12 atoms): from 9 s (256 k-points, light settings) to 40 s (256 k-points, spin-polarised, light settings) on 4 vCPUs (AMD EPYC), summing to 3.6 min.", "r²SCAN single point, 2 runs (24 atoms, 128 k-points, spin-polarised, light settings): 23 to 24 s each on 16 vCPUs (AMD EPYC).", "r²SCAN relaxation (12 atoms, 256 k-points, spin-polarised, 7 steps): 39 s on 16 vCPUs (AMD EPYC).", "r²SCAN single point with band energies (12 atoms, 324 k-points, bands at 156 k-points): 12 s on 16 vCPUs (AMD EPYC).", "r²SCAN single point with density of states (12 atoms, 128 k-points, 1,024-point k-mesh for the density of states): 18 s on 4 vCPUs (AMD EPYC).", "r²SCAN+SOC single point with density of states (12 atoms, 128 k-points, 1,024-point k-mesh for the density of states): 22 s on 16 vCPUs (AMD EPYC).", "Together these used 48 vCPU-minutes."]}}